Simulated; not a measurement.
{"formula": "LaTiVO6", "space_group": "P3", "property": "relaxed structure and formation energy", "method": {"name": "r²SCAN", "program": "dft", "known_error": "On oxides and halides in our tests, it missed measured formation enthalpies by 0.07 eV per atom and volumes by 1% on average. Its competing phases and elements may have used any of our builds. Put on one zero, their energies agreed within 0.13 meV per atom in nine of ten, but about one magnetic run in fifty ended in another state."}, "notes": ["A learned potential took the relaxation's first steps, and DFT finished it. No distortion of lower symmetry was looked for, except any that an order of spins or orbitals brings, so the crystal may be unstable against one.", "The hull is built from a list of measured and predicted phases of these elements, in the same method. Most of those were relaxed by a learned potential and then loosely by DFT, which in a few left the potential's cell as it was.", "In our tests the cohesive energies of 22 transition metals missed by 0.4 eV per atom on average, and a compound carries its elements' errors in proportion.", "A label such as O1 counts that element's sites, in the structure's order.", "Our list of phases has no other structure of this formula, so none was compared.", "In our tests on thirteen oxides of pentavalent V, the gap in r²SCAN was from 13% narrower than the measured one to 30% wider, and more often wider."], "structure": {"cell": {"a": 5.074, "c": 5.185}, "sites": [["La", "1a", 0, 0, 0], ["Ti", "1b", "1/3", "2/3", 0.4402], ["V", "1c", "2/3", "1/3", 0.5307], ["O", "3d", 0.3833, 0.0112, 0.6907], ["O", "3d", 0.3832, 0.3724, 0.2756]], "relaxed_in": "r²SCAN", "before_relaxation": {"source": "a calculated one from the Alexandria database", "space_group": "P3", "cell": {"a": 5.124, "c": 5.204}, "sites": [["La", "1a", 0, 0, 0], ["Ti", "1b", "1/3", "2/3", 0.4487], ["V", "1c", "2/3", "1/3", 0.5277], ["O", "3d", 0.3801, 0.0096, 0.697], ["O", "3d", 0.3796, 0.37, 0.2798]]}}, "values": {"formation_energy_eV_per_atom": -3.206, "energy_above_hull_meV_per_atom": 94, "cohesive_energy_eV_per_atom": 6.58, "band_gap_eV": 2.95, "gap_is_direct": false, "least_direct_gap_eV": 2.99, "density_g_per_cm3": 4.79, "volume_Å3_per_atom": 12.84, "magnetic_order": "none", "dimensions_of_bonding": 3, "is_polar": true, "nearest_neighbours_Å": {"V–O": 1.75, "Ti–O": 1.84, "La–O": 2.39}, "neighbours": {"La": "6 O (3 at 2.39 and 3 at 2.50 Å) [LaO₆ octahedron, angles 83 to 96°]", "Ti": "6 O (3 at 1.84 and 3 at 2.09 Å) [TiO₆ octahedron, uneven bonds, angles 78 to 100°]", "V": "6 O (3 at 1.75 and 3 at 2.04 Å) [VO₆ octahedron, uneven bonds, angles 82 to 99°]", "O1": "1 V at 1.75 Å, 1 Ti at 2.09 Å (V–O–Ti 101°) and 1 La at 2.50 Å", "O2": "1 Ti at 1.84 Å, 1 V at 2.04 Å (Ti–O–V 100°) and 1 La at 2.39 Å"}, "shortest_distances_of_other_pairs_Å": {"Ti–V": 2.97, "La–Ti": 3.71, "La–V": 3.81}, "lowest_mixture_of_other_formulas": [{"formula": "LaVO4", "space_group": "I4_1/amd", "share_of_atoms": 0.667, "formation_energy_eV_per_atom": -3.287, "structure_is_from": "the Materials Project"}, {"formula": "TiO2", "space_group": "I4_1/amd", "share_of_atoms": 0.333, "formation_energy_eV_per_atom": -3.326, "structure_is_from": "the Materials Project"}], "energy_above_that_mixture_meV_per_atom": 94}, "notes_on_the_results": {"notes": ["Through its 6 O, La shares corners with 6 Ti and 6 V. Through its 6 O, Ti shares edges with 3 V, and corners with 6 La. Through its 6 O, V shares edges with 3 Ti, and corners with 6 La.", "The formation energy is relative to double hcp La, ω-Ti (lower in r²SCAN than its usual form), bcc V and O₂ molecules.", "The LaVO₄ in the mixture lies 10 meV per atom below a measured form, which is in space group P2_1/c (COD 2300278).", "The TiO₂ in the mixture lies 14 meV per atom below its usual form, which is in space group P4_2/mnm (COD 9001681).", "No moments survive from a start with parallel spins.", "The band gap is indirect, from Γ to L. The least direct gap lies at Γ."]}, "run_times": {"relaxation_and_ground_state": ["The learned potential PET-OMat, first guess at the structure, which DFT may not use (9 atoms): 13 s on 4 vCPUs (Intel Xeon).", "r²SCAN single point, 2 runs (9 atoms): 11 s (96 k-points, spin-polarised) and 15 s (375 k-points) on 4 vCPUs (AMD EPYC).", "r²SCAN relaxation (9 atoms, 96 k-points, 8 steps): 12 s on 4 vCPUs (AMD EPYC).", "r²SCAN single point with band energies, 2 runs (9 atoms, 96 k-points): 8 s (bands at 14 k-points) and 14 s (bands at 91 k-points) on 4 vCPUs (AMD EPYC).", "Together these used 4.9 vCPU-minutes."]}}